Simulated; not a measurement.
{"property": "binding of a point defect to a dislocation", "host": "SiC", "host_structure": "4H", "dislocation": "basal 30° Shockley partial", "burgers_vector": "1/3⟨1-100⟩, 1.78 Å long", "line": "⟨11-20⟩", "glide_plane": "(0001)", "core": "Si core", "form": "glide set, with its core atoms paired along the line", "defect": "interstitial O", "series": ["Interstitials at the basal 30° Shockley partial (Si core) in 4H-SiC, by defect", "Interstitial O at the dislocations of 4H-SiC, by dislocation"], "definition": "The defect's energy in the perfect crystal less that at its best place found at the core, each over the same cell without it, so that a positive value means attraction. The defect is defined by the atoms added and removed, and may take any shape. The main value has the Fermi level at the middle of each method's own gap, and on each side the charge that HSE06 makes stable there, among those found. The cores' own bands keep their filling.", "cell": "A periodic cell of 896 atoms, 12.3 Å long along the line, has two straight dislocations of opposite sign, joined by a ribbon of single Shockley stacking fault. Each lies 17 Å from the nearest other, and the cell was strained to cancel its mean stress, except along the line. The two cores are chemically unlike. One dislocation takes the defect.", "method": "Plane-wave PAW DFT in our DFT code, at 0 K, with no vibrations or spin–orbit coupling. Every run has a cutoff of 330 eV (the middle of its fade, and below the program's default for many elements) and Gaussian smearing of 0.01 eV. r²SCAN relaxed the structures, at its own lattice. The values in HSE06 and a dielectric-dependent r²SCAN hybrid (15.1% exact exchange, which is 1/ε∞ in r²SCAN) are single points on those. Each supercell's energy follows our DFT code's search for lower electronic states, magnetic ones included. The reference is a perfect supercell of 896 atoms with the same length along the line. Forces are under 0.02 eV/Å, at the k-point (¼, ¼, ¼). Charged cells have Kumagai and Oba's correction, with r²SCAN's static permittivity (a mean of 10.0), and the two cells are aligned by the potential at the atoms farthest from the cores. A charge counts only where our own test finds its carriers bound to the defect, and not spread through the cell or along a core. A carrier that only a hybrid's own relaxation would trap is missed.", "search": "At the core the learned potential PET-MAD made 96 relaxations, from unlike hollows and other places and from random leaps. At each charge of the main search another learned potential relaxed 76 starts. In 128 more in all, the interstitial had changed places with a near atom. DFT relaxed 12 structures: the lowest of those, and at other charges its own lowest and some with a bond opened. The perfect crystal was searched likewise, with 17 in DFT.", "known_errors": "This kind of calculation missed its small check against measurements. In Si, r²SCAN binds neutral O 44% and neutral B 90% more strongly than measured, and neutral Au 53% more weakly, though measurements average over sites. A weaker check of sites, mostly against images of nitride alloys, passed with 9 of 10: in eight cases in GaN, AlN and diamond (four from one experiment) r²SCAN puts the solute on the observed side of the core, as its size alone would, and in GaN it picks the dislocation that gathers more Al, but not the one that gathers more Mg. Binding energies in other hosts, and the charge levels, are unchecked. In 15 repeats, a cell with 1.8 times the atoms changed r²SCAN's binding by 0.025 eV (3%) on average, and by up to 0.08 eV (20%) for a charged dopant in GaAs. In 5, a longer line changed it by 0.016 eV (1%) on average. In 29 random cases, two searches from different seeds, one twice as wide and neither with exchanges of atoms, gave main values within 0.05 eV in 25. For a vacancy and an interstitial in SiC they differed by 0.6 and 0.7 eV (19 and 66%). In 6 cases the energy at some charge differed by over 0.1 eV, so the other charges and the levels are less sure. On 67 bindings in 14 semiconductors, r²SCAN in VASP differed by 0.024 eV (2%) on average, and at most by 0.18 eV (43%), for Cu in InP. That leaves out five in which VASP ended in another spin state, and those in which it gave no value. In 58 tests of r²SCAN, PBEsol and RPBE on small cells, these settings gave forces within 0.5% of those at 600 eV with the default cores.", "charge": {"at_the_core": 0, "in_the_perfect_crystal": 0}, "binding_energy_eV": {"r²SCAN": 2.71, "HSE06": 2.54, "dielectric-dependent r²SCAN hybrid": 2.72}, "agreement": "All find attraction. They span 0.18 eV, or 7% of their mean size.", "by_charge": {"+2": {"r²SCAN at the core": "1 C + 2 Si at 1.52–1.79 Å, 0.0 μB, but not stable while the clean core is neutral, so the core itself may hold these carriers", "r²SCAN in the perfect crystal": "leaves holes in a band"}, "+1": {"r²SCAN at the core": "2 Si at 1.57 Å, 1.0 μB, but not stable while the clean core is neutral, so the core itself may hold these carriers", "r²SCAN in the perfect crystal": "1 C + 2 Si at 1.39–1.77 Å, 1.0 μB"}, "0": {"r²SCAN at the core": "2 Si at 1.57 Å, 0.0 μB", "r²SCAN in the perfect crystal": "1 C + 1 Si at 1.41–1.59 Å, 0.0 μB", "binding_eV": {"r²SCAN": 2.71, "HSE06": 2.54}}, "−1": {"r²SCAN at the core": "not calculated", "r²SCAN in the perfect crystal": "3 Si + 1 C at 1.72–2.09 Å, 1.0 μB, and metastable, as freeing carriers to a band gains 0.77 eV"}, "−2": {"r²SCAN at the core": "not calculated", "r²SCAN in the perfect crystal": "4 Si at 1.77–1.79 Å, 0.0 μB"}}, "charge_levels": {"about": "Transitions between the charges that count, in eV above the perfect crystal's valence edge, so with no shallow, hydrogen-like ones. HSE06 has only the charges that r²SCAN makes stable in or near its gap, at the core or in the crystal. The core's are given only within the window in which the clean core stays neutral, as judged by the clean array's bands and by opening a bond to trap two carriers.", "r²SCAN": {"crystal's_gap": 2.61, "in_the_perfect_crystal": {"+1/0": 0.11, "0/−2": 2.03}, "window": [0.44, 2.44], "at_the_core": "none found", "binding_eV_with_the_Fermi_level_at_the_window's_ends": [2.71, 1.88]}, "HSE06": {"crystal's_gap": 3.14, "in_the_perfect_crystal": {"+1/0": 0.41, "0/−2": 2.5}, "window": [0.72, 2.96], "at_the_core": "none found", "binding_eV_with_the_Fermi_level_at_the_window's_ends": [2.54, 1.63]}}, "by_place": {"about": "r²SCAN's binding at each unlike place that it relaxed, with the charge 0 there and in the perfect crystal.", "columns": ["x from the core's middle (Å)", "y", "the clean site's volume (% over the crystal's)", "nearest atoms", "binding (eV)"], "rows": [[0.0, 0.4, 3.7, "2 Si at 1.57 Å", 2.71], [-0.4, -2.1, 3.7, "1 C + 1 Si at 1.42–1.63 Å", 2.21], [-0.4, -2.1, 5.0, "1 C + 1 Si at 1.42–1.62 Å", 2.04], [-0.4, 0.0, 4.7, "1 C + 2 Si at 1.54–1.76 Å", 0.55]]}, "structures_in_r²SCAN": {"about": "Of the main states. Atoms are given in Å from the guest, with z along the line, and at the core y normal to (0001). The crystal's nearest neighbours are 1.89 Å apart. An interstitial's clean site is the six nearest atoms of the clean cell. A Löwdin charge depends on its basis, and suits only a comparison of the two places.", "clean_core": {"period_ang": 6.16, "in_6.16_ang_of_line": {"rings_of_3_4_5_or_7_atoms": {"5": 3}, "atoms_without_their_four_usual_neighbours": {"Si bonded to 3 C and 1 Si": 2}}, "shortest_and_longest_bonds_ang": {"Si–C": [1.83, 1.99], "Si–Si": [2.36, 2.36]}, "least_and_greatest_bond_angle_deg": [91, 124]}, "at_the_core": {"ang_from_the_core's_middle": 0.4, "side": "level with its middle", "clean_site's_Voronoi_volume_percent_over_the_crystal's": 3.7, "electron's_potential_energy_at_the_clean_site_over_the_far_atoms'_eV": 0.16, "nearest_atoms": "2 Si at 1.57 Å", "host_atoms_that_moved_over_0.3_bonds": 0, "Lowdin_charge_e": -0.85, "moment_added_to_the_cell_muB": 0.0, "atoms": ["O 0.00 0.00 0.00", "Si 0.14 0.08 1.56", "Si 0.03 0.07 -1.57", "C -1.64 -0.78 -1.42", "C 1.80 -0.76 1.37", "Si -2.37 -0.10 0.23", "C 0.10 1.92 1.61", "C 0.07 1.93 -1.63", "C -1.50 -0.72 1.92", "Si 2.57 -0.11 -0.25", "C 1.66 -0.73 -1.89", "Si 0.94 2.46 -0.03", "C -2.50 1.80 0.14", "Si -1.32 -2.59 -1.01", "Si 1.53 -2.61 0.99", "C 2.67 1.78 -0.15", "C -0.33 -3.16 0.65", "Si -1.68 2.47 -1.45"]}, "in_the_perfect_crystal": {"nearest_atoms": "1 C + 1 Si at 1.41–1.59 Å", "host_atoms_that_moved_over_0.3_bonds": 0, "Lowdin_charge_e": -0.57, "moment_added_to_the_cell_muB": 0.0, "relaxation_volume_from_the_cell's_pressure_ang3": 10.0, "atoms": ["O 0.00 0.00 0.00", "C 0.30 1.28 0.51", "Si 0.24 -1.52 0.42", "Si -0.63 1.56 -1.09", "C -0.66 -1.92 -1.15", "Si 2.11 1.55 0.48", "Si -0.64 1.55 2.07", "C 0.25 0.81 -2.59", "C -2.37 0.81 -1.08", "C -0.62 -1.81 2.02", "C 2.06 -1.81 0.47", "Si -2.37 -1.11 -1.09", "Si 0.25 -1.11 -2.60", "C -2.37 0.81 2.00", "C 2.92 0.81 -1.05", "Si -2.38 -1.10 1.99", "Si 2.92 -1.10 -1.06"]}}, "run_times": ["r²SCAN relaxation of the host alone in the dipole's cell, with a search for lower electronic states, in our DFT code (896 atoms): 552 s on 32 vCPUs (AMD EPYC).", "a search of a defect's sites and shapes, with the learned potential PET-MAD, 2 runs (896 atoms): 447 to 535 s each on 16 vCPUs (AMD EPYC).", "r²SCAN relaxation of the defect in the dipole's cell, with a search for lower electronic states, in our DFT code, 12 runs (897 atoms): 33 to 98 s each on one H100.", "relaxations with a learned potential, and not DFT, 15 runs (897 atoms): 12 to 31 s each on one shared H100.", "r²SCAN relaxation of the host after the guest has left, in the dipole's cell, with a search for lower electronic states, in our DFT code, 2 runs (896 atoms): 32 to 34 s each on one H100.", "HSE06 single point of the defect in the dipole's cell, with a search for lower electronic states, in our DFT code, 3 runs (897 atoms): 65 to 68 s each on one H100.", "HSE06 single point of the host alone in the dipole's cell, with a search for lower electronic states, in our DFT code (896 atoms): 57 s on one H200.", "r²SCAN relaxation of carriers that the clean core traps, in the dipole's cell, with a search for lower electronic states, in our DFT code, 2 runs (896 atoms): 548 to 551 s each on 32 vCPUs (AMD EPYC).", "HSE06 single point of carriers that the clean core traps, in the dipole's cell, with a search for lower electronic states, in our DFT code (896 atoms): 56 s on one H200.", "dielectric-dependent r²SCAN hybrid single point of the defect in the dipole's cell, with a search for lower electronic states, in our DFT code (897 atoms): 89 s on one H100.", "dielectric-dependent r²SCAN hybrid single point of the host alone in the dipole's cell, with a search for lower electronic states, in our DFT code (896 atoms): 78 s on one H200.", "r²SCAN relaxation of the host alone in the perfect supercell, with a search for lower electronic states, in our DFT code (896 atoms): 455 s on 32 vCPUs (AMD EPYC).", "r²SCAN relaxation of the defect in the perfect supercell, with a search for lower electronic states, in our DFT code, 17 runs (897 atoms): 34 to 181 s each on one H100.", "HSE06 single point of the defect in the perfect supercell, with a search for lower electronic states, in our DFT code, 3 runs (897 atoms): 69 to 73 s each on one H100.", "HSE06 single point of the host alone in the perfect supercell, with a search for lower electronic states, in our DFT code (896 atoms): 61 s on one H200.", "dielectric-dependent r²SCAN hybrid single point of the defect in the perfect supercell, with a search for lower electronic states, in our DFT code (897 atoms): 88 s on one H100.", "dielectric-dependent r²SCAN hybrid single point of the host alone in the perfect supercell, with a search for lower electronic states, in our DFT code (896 atoms): 88 s on one H100."]}